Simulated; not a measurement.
{"formula": "Sr2MgPd4Al3", "space_group": "P-4m2", "property": "Bader charges", "method": {"name": "r²SCAN, with Bader's analysis of the density", "program": "our DFT code", "known_error": "In our tests on over 100 crystals, our DFT code's and VASP's mean charges of an element differed by 0.01 e in the median, and by about 0.3 e at most, in perchlorates, where our DFT code's match a calculation with all the electrons."}, "notes": ["Sites are numbered by element in the order of the structure's list, and are given only where an element's atoms differ by 0.05 e or more.", "A Bader charge is not an oxidation state: in a salt it's usually smaller, and in an alloy it also counts how the atoms share the space.", "Our own script averages the atoms' charges, and gives any maximum of the density on a bond between two like atoms of a non-metal or metalloid to those atoms.", "Electrons between the atoms, as in an electride, count as an atom's unless the density has a maximum there."], "values": {"mean_charges_e": {"Sr": 1.39, "Mg": 1.47, "Pd": -2.04, "Al": 1.3}, "charges_of_unlike_sites_e": {"Pd1": -1.69, "Pd2": -1.71, "Pd3": -2.38, "Al1": 0.99, "Al2": 1.46}, "mean_basin_volumes_Å3": {"Sr": 18.7, "Mg": 7.1, "Pd": 31.4, "Al": 11.7}}, "structure": {"cell": {"a": 4.469, "c": 10.281}, "sites": [["Sr", "2g", 0, 0.5, 0.2599], ["Mg", "1a", 0, 0, 0], ["Pd", "1c", 0.5, 0.5, 0.5], ["Pd", "1d", 0, 0, 0.5], ["Pd", "2g", 0, 0.5, 0.8632], ["Al", "1b", 0.5, 0.5, 0], ["Al", "2g", 0, 0.5, 0.6138]], "relaxed_in": "r²SCAN", "starting_structure": "a calculated one from the Alexandria database"}, "ground_state": {"method": "r²SCAN", "program": "our DFT code", "energy_above_hull_meV_per_atom": 11, "magnetic_order": "none"}, "run_times": {"this_property": ["Our DFT code, r²SCAN single point with Bader charges (10 atoms, 432 k-points): 39 s on 4 vCPUs (AMD EPYC)."]}}